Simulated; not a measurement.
{"formula": "MnRhAs", "space_group": "Pnma", "property": "magnetic moments under pressure", "method": {"name": "r²SCAN, from cells of slightly less and more volume with the shape and atoms relaxed, at 0 K", "program": "dft", "known_error": "In our tests of r²SCAN on three strongly magnetic metals, the net moment's fall with pressure was within 12% of the measured one in two of them, but three times too small in YFe₂, and in 29 crystals whose d ln m/d ln V was 1 or more, another meta-GGA found no magnetic order in half, and typically differed by a factor of two in the rest."}, "notes": ["r²SCAN can give V, Cr or Mn moments that are too large, or that the real metal lacks, and may then make it far too soft. In one test, on ten metals in which a third or more of the atoms were of those elements and had at least 1 μB, three bulk moduli were 24 to 43% below the measured ones, and the rest within 18%.", "The remaining notes are on the crystal's structure and ground state.", "r²SCAN can give a metal moments that are too large, or that the real one lacks, and can choose the wrong order.", "r²SCAN's large moments on Mn made several metals' volumes over 5% too large in our tests."], "values": {"log_moment_slope_with_log_volume": 0.56, "hydrostatic_bulk_modulus_GPa": 115}, "measured": ["Measured on MnAsRh (P-62m): bulk modulus 117.2 GPa (high-pressure X-ray diffraction)."], "structure": {"cell": {"a": 6.344, "b": 3.894, "c": 7.323}, "sites": [["Mn", "4c", 0.0327, 0.25, 0.1735], ["Rh", "4c", 0.1524, 0.25, 0.5588], ["As", "4c", 0.2603, 0.25, 0.875]], "relaxed_in": "r²SCAN", "starting_structure": "a calculated one from the Open Quantum Materials Database"}, "ground_state": {"method": "r²SCAN", "program": "dft", "energy_above_hull_meV_per_atom": 9, "magnetic_order": "ferromagnetic"}, "notes_on_the_results": {"notes": ["With 2% less and more volume (steps of 0.02 in ln V), and the shape and atoms relaxed, in the same magnetic order, the pressure changes by +2.40 and −2.20 GPa, which is a bulk modulus of 115 GPa. Each 1% of volume changes a by 0.40%, b by 0.60% and c by 0.00%.", "The integral of the spin density's size, which is 1.48 μB per atom, changes by −1.10% when squeezed and by +1.15% when stretched, so d ln m/d ln V is 0.56. The net moment changes by −0.126 and +0.131 μB per formula unit.", "The remaining notes are on the crystal's structure and ground state.", "The crystal lies 9 meV per atom above another structure of this formula, a measured one (COD 1008986) in space group P-62m."]}, "run_times": {"this_property": ["r²SCAN relaxation in a fixed cell, 6 runs (12 atoms, 480 k-points, spin-polarised): from 39 s (3 steps) to 96 s (5 steps) on 16 vCPUs, summing to 6.3 min."]}}